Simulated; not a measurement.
{"formula": "KLu(CO3)2", "space_group": "C2/c", "property": "refractive index and optical absorption", "method": {"name": "r²SCAN by independent particles, moved to HSE06's gap, without excitons, local fields, phonons or spin–orbit coupling", "program": "dft", "known_error": "In our tests on 54 crystals with direct gaps over 1.2 eV, it missed the refractive index measured below the gap by 3% on average, while Abbe numbers were about a quarter too high, and absorption near the edge was often only half the measured."}, "notes": ["Local fields, which are strong in a molecule or a molecular ion, would lower the index most along its bonds, and can halve the birefringence, though they hardly changed a carbonate's.", "r²SCAN puts lutetium's filled 4f level too high, so it may form the valence top here or mix into it, where a real crystal's doesn't.", "The onsets share the error of HSE06's gap. In our tests on 19 crystals other than halides to which it gave over 6 eV, HSE06 missed the measured gap, mostly an edge of absorption, by 0.65 eV on average, and was usually too narrow.", "Coordinates of k are in the reciprocal axes of the conventional cell.", "The remaining notes are on the crystal's structure and ground state.", "The gap in r²SCAN is typically 20 to 30% too narrow, by our tests."], "structure": {"cell": {"a": 8.33, "b": 9.412, "c": 6.841, "beta": 110.12}, "sites": [["K", "4e", 0, 0.1202, 0.25], ["Lu", "4e", 0, 0.5926, 0.25], ["C", "8f", 0.2294, 0.374, 0.2506], ["O", "8f", 0.0813, 0.3811, 0.1008], ["O", "8f", 0.173, 0.2317, 0.7301], ["O", "8f", 0.2351, 0.022, 0.6206]], "relaxed_in": "r²SCAN", "starting_structure": "a calculated one from the Materials Project"}, "values": {"refractive_index_at_long_wavelengths": 1.65, "electronic_permittivity": 2.73, "refractive_index_at_589_nm": 1.67, "refractive_index_at_589_nm_by_polarisation": {"at 25° from c": 1.58, "along b": 1.7, "at 45° from a": 1.71}, "birefringence_at_long_wavelengths": 0.12, "birefringence_at_589_nm": 0.125, "abbe_number": 63, "onset_of_direct_absorption_at_1_per_μm_eV": 7.03, "onset_above_band_gap_eV": 0.59, "onset_of_direct_absorption_at_10_per_μm_eV": 7.8, "direct_absorption_at_589_nm_per_μm": 0, "efficiency_of_an_ideal_solar_cell_0.5_μm_thick_by_direct_absorption_percent": 0.0}, "ground_state": {"method": "r²SCAN", "program": "dft", "energy_above_hull_meV_per_atom": 0, "magnetic_order": "none"}, "notes_on_the_results": {"notes": ["Every transition is moved up by 1.33 eV, which makes the least direct gap 6.44 eV, as in HSE06. That is also its band gap.", "The transition across r²SCAN's least direct gap, at the zone-boundary point k = (0, 1, 0), is forbidden or nearly so: its Kane energy 2|p|²/m is under 0.01 eV. The first transition at that point whose mean Kane energy is 1 eV or more lies 1.10 eV higher.", "Direct absorption that is under 1 per μm, but can still matter in a thick piece, begins at the least direct gap of 6.44 eV.", "Some polarisation reaches 1 per μm at 6.81 eV, and at 7.38 eV all of them do, a spread of 0.57 eV. The first polarisation lies at 46° from c and the last at 24° from c, 70° apart.", "Up to 13 eV, the mean ε₂, smoothed by 0.1 eV, has a peak of 3.6 at 9.0 eV."]}, "run_times": {"this_property": ["HSE06 single point with band energies (20 atoms, 3×3×3 k-mesh, bands at 6 k-points): 18 s on 16 vCPUs (AMD EPYC).", "r²SCAN single point with independent-particle optics (20 atoms, 84 k-points, 145 bands, k·p interpolation between the k-points): 70 s on 4 vCPUs (AMD EPYC).", "r²SCAN single point with independent-particle optics (20 atoms, 84 k-points, 1 k-point for the optics, 47 empty bands): 31 s on 4 vCPUs (AMD EPYC).", "Together these used 12 vCPU-minutes."]}}